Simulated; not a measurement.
{"formula": "Zr6CN2", "space_group": "P-31m", "property": "relaxed structure and formation energy", "method": {"name": "r²SCAN", "program": "dft", "known_error": "On compounds other than oxides and halides in our tests, it missed measured formation enthalpies by 0.06 eV per atom and volumes by 1.6% on average. Its competing phases and elements may have used any of our builds. Put on one zero, their energies agreed within 0.13 meV per atom in nine of ten, but about one magnetic run in fifty ended in another state."}, "notes": ["A learned potential took the relaxation's first steps, and DFT finished it. No distortion of lower symmetry was looked for, except any that an order of spins or orbitals brings, so the crystal may be unstable against one.", "The hull is built from a list of measured and predicted phases of these elements, in the same method. Most of those were relaxed by a learned potential and then loosely by DFT, which in a few left the potential's cell as it was.", "In our tests the cohesive energies of 22 transition metals missed by 0.4 eV per atom on average, and a compound carries its elements' errors in proportion.", "The states at the Fermi level are averaged over about 0.1 eV.", "The formation energy is relative to ω-Zr (lower in r²SCAN than its usual form), graphite and N₂ molecules.", "Our list of phases has no other structure of this formula, so none was compared."], "caution": "Some of these results are doubtful; see the notes after them.", "structure": {"cell": {"a": 5.704, "c": 5.323}, "sites": [["Zr", "6k", 0.3351, 0, 0.2391], ["C", "1a", 0, 0, 0], ["N", "2c", "1/3", "2/3", 0]], "relaxed_in": "r²SCAN", "before_relaxation": {"source": "a calculated one from the Alexandria database", "space_group": "P-31m", "cell": {"a": 5.726, "c": 5.339}, "sites": [["Zr", "6k", 0.335, 0, 0.2395], ["C", "1a", 0, 0, 0], ["N", "2c", "1/3", "2/3", 0]]}}, "values": {"formation_energy_eV_per_atom": -1.134, "energy_above_hull_meV_per_atom": 41, "cohesive_energy_eV_per_atom": 6.84, "band_gap_eV": 0.0, "states_at_fermi_level_per_eV_per_atom": 0.5, "unenhanced_sommerfeld_coefficient_mJ_per_K2_per_mol_of_atoms": 1.19, "density_g_per_cm3": 6.5, "volume_Å3_per_atom": 16.67, "magnetic_order": "ferromagnetic", "kind_of_order_is_decided_in_this_method": false, "net_moment_μB_per_formula_unit": 2.08, "dimensions_of_bonding": 3, "is_polar": false, "nearest_neighbours_Å": {"Zr–N": 2.28, "Zr–C": 2.3}, "neighbours": {"Zr": "2 N at 2.28 Å, 1 C at 2.30 Å and 12 Zr at 3.17 to 3.37 Å", "C": "6 Zr at 2.30 Å [CZr₆ octahedron]", "N": "6 Zr at 2.28 Å [NZr₆ octahedron]"}, "lowest_mixture_of_other_formulas": [{"formula": "Zr2N", "space_group": "P4_2/mnm", "share_of_atoms": 0.444, "formation_energy_eV_per_atom": -1.38, "structure_is_from": "the Materials Project"}, {"formula": "Zr6C3N", "space_group": "C2/m", "share_of_atoms": 0.37, "formation_energy_eV_per_atom": -1.103, "structure_is_from": "our own calculations"}, {"formula": "Zr4N", "space_group": "Cmce", "share_of_atoms": 0.185, "formation_energy_eV_per_atom": -0.83, "structure_is_from": "Alexandria"}], "energy_above_that_mixture_meV_per_atom": 41}, "notes_on_the_results": {"notes": ["Through its 1 C and 2 N, Zr shares edges with 3 Zr, and corners with 9 Zr (Zr–N/C–Zr 92 to 180°).", "The relaxed crystal is itself among the listed phases, one from Alexandria.", "The magnetic order is undecided, since a rougher run with opposed spins, which are slight within the atomic spheres, ended near or below parallel spins and wasn't followed up. DFT often gives a metal weak moments that the real one lacks, so this one's may not be real."]}, "run_times": {"relaxation_and_ground_state": ["The learned potential PET-MAD, first guess at the structure, which DFT may not use (9 atoms): 13 s on 4 vCPUs (AMD EPYC).", "r²SCAN single point, 10 runs: from 7 s (9 atoms, 80 k-points, spin-polarised) to 51 s (9 atoms, 252 k-points, spin-polarised, light settings) on 4 vCPUs, summing to 3.2 min.", "r²SCAN single point, 2 runs (9 atoms, 768 k-points): 5 s and 10 s (spin-polarised) on 16 vCPUs (AMD EPYC).", "r²SCAN relaxation, 2 runs (9 atoms, 7×7×7 k-mesh, 5 steps): 15 s and 38 s (spin-polarised) on 4 vCPUs (Intel Xeon 6975P-C).", "r²SCAN single point with band energies (9 atoms, 768 k-points, bands at 216 k-points, spin-polarised): 3 s on one H100 GPU.", "Together these used 21 vCPU-minutes and 3 s of an H100."]}}